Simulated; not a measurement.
{"formula": "Rb2KNa3Br6", "space_group": "C2/m", "property": "electric field gradients and quadrupole couplings", "method": {"name": "r²SCAN+rVV10", "program": "dft", "known_error": "In our tests on 74 crystals, 83 quadrupole couplings of various elements lay typically 10% from the measured ones, and within 25% four times in five, though small ones can be far off."}, "notes": ["The gradients are for atoms at rest. Vzz is the tensor's principal value of largest size. A coupling is the size of eQVzz/h, for the isotope's tabulated quadrupole moment Q (Stone, IAEA, INDC(NDS)-0833, 2021). A site's number counts its element's sites in the structure's order.", "The remaining notes are on the crystal's structure and ground state.", "The gap of a halide in r²SCAN+rVV10 is typically 25 to 35% too narrow, by our tests."], "values": {"sites": {"Rb": {"Vzz_1e21_V_per_m2": -2.92, "asymmetry": 0.16, "isotope": "87Rb", "quadrupole_coupling_size_MHz": 9.41, "highest_NQR_line_MHz": 4.73}, "K": {"Vzz_1e21_V_per_m2": -1.01, "asymmetry": 0.32, "isotope": "39K", "quadrupole_coupling_size_MHz": 1.48, "highest_NQR_line_MHz": 0.751}, "Na1": {"Vzz_1e21_V_per_m2": -0.27, "asymmetry": 0.76, "isotope": "23Na", "quadrupole_coupling_size_MHz": 0.687, "highest_NQR_line_MHz": 0.375}, "Na2": {"Vzz_1e21_V_per_m2": 0.25, "asymmetry": 0.5, "isotope": "23Na", "quadrupole_coupling_size_MHz": 0.617, "highest_NQR_line_MHz": 0.321}, "Br1": {"Vzz_1e21_V_per_m2": -0.98, "asymmetry": 0.29, "Vzz_axis": "at 67° to its shortest bond (to Na)", "isotope": "79Br", "quadrupole_coupling_size_MHz": 7.33, "highest_NQR_line_MHz": 3.72}, "Br2": {"Vzz_1e21_V_per_m2": 0.92, "asymmetry": 0.79, "Vzz_axis": "along its bonds to K and Na", "isotope": "79Br", "quadrupole_coupling_size_MHz": 6.84, "highest_NQR_line_MHz": 3.76}, "Br3": {"Vzz_1e21_V_per_m2": -1.2, "asymmetry": 0.47, "Vzz_axis": "along its bonds to Na and Rb", "isotope": "79Br", "quadrupole_coupling_size_MHz": 8.95, "highest_NQR_line_MHz": 4.63}}}, "structure": {"cell": {"a": 19.609, "b": 4.424, "c": 9.034, "beta": 104.75}, "sites": [["Rb", "4i", 0.3331, 0, 0.6666], ["K", "2a", 0, 0, 0], ["Na", "2c", 0, 0, 0.5], ["Na", "4i", 0.3336, 0, 0.1645], ["Br", "4i", 0.1572, 0, 0.606], ["Br", "4i", 0.1724, 0, 0.0604], ["Br", "4i", 0.4919, 0, 0.2617]], "relaxed_in": "r²SCAN+rVV10", "starting_structure": "a calculated one from the Alexandria database"}, "ground_state": {"method": "r²SCAN+rVV10", "program": "dft", "energy_above_hull_meV_per_atom": 26, "magnetic_order": "none"}, "notes_on_the_results": {"notes": ["By Löwdin's projections, Br1's p orbital along the axis of Vzz holds 1.93 electrons, and the two across it 1.92 each on average; Br2's p orbital along the axis of Vzz holds 1.92 electrons, and the two across it 1.92 each on average; Br3's p orbital along the axis of Vzz holds 1.92 electrons, and the two across it 1.92 each on average. These counts move charge from anions to cations, so they compare only between sites with like neighbours, and to about 0.03 electron. In our tests an imbalance of under 0.2 electron followed the gradient poorly."]}, "run_times": {"this_property": ["r²SCAN+rVV10 single point with electric field gradients (12 atoms, 108 k-points): 9 s on 16 vCPUs (Intel Xeon).", "r²SCAN+rVV10 single point (12 atoms, 108 k-points): 17 s on 16 vCPUs (Intel Xeon).", "Together these used 6.9 vCPU-minutes."]}}